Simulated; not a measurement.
{"what": "the O 1s XPS line, atom by atom", "series": ["the O 1s line in this stack, by the atom's bonds and depth, with typical atoms of the commonest and the most unlike bondings", "the O 1s line of a film, from that of the β-Ga₂O₃ beside it, by the film", "the O 1s line of O in each bonding at an interface, from that of the β-Ga₂O₃ there, by the stack"], "stack": "amorphous SiO₂ on β-Ga₂O₃(010)", "model": "The clean cell has 280 atoms and is 12.2 × 11.6 Å in the plane. It repeats 12 Å of β-Ga₂O₃ and 13 Å of amorphous SiO₂, with no vacuum. The periodic stack has 12 Å of β-Ga₂O₃(010), at its own lattice, and 13 Å of amorphous SiO₂, with two abrupt interfaces and no hydrogen. The glass was melted and quenched between the crystal's faces, with springs to keep the crystal whole, on the learned potential NEP89, and then annealed on the learned potential PET-MAD, while a restraint kept the layers from polarising along the normal. This one was chosen from 10 that r²SCAN relaxed, by their energies, gaps, built-in fields and odd coordinations. r²SCAN aged it by keeping whichever of 350 local disturbances lowered it, and relaxed its atoms and its period. In r²SCAN the clean stack has filled states on the interfaces' O up to 0.9 eV over the crystal's valence edge, which can take a hole from a defect. It is one model of many possible local structures.", "method": "XPS binding energies by ΔSCF in VASP 6.6.1, with plane waves to 420 eV and PAW potentials, in the screened hybrid HSE06, the meta-GGA r²SCAN and the GGA PBEsol, each self-consistent. A binding energy is the total energy with one core electron taken from one atom, less the ground state's, with the atoms held. The valence electrons relax about the hole. The hole is spherical and has no spin, and the other core electrons are frozen, so there are no multiplets, spin–orbit splittings, satellites or widths. The structures were relaxed beforehand in our DFT code's HSE06. The runs have the one k-point (¼, ¼, ¼). The electron leaves the cell, and the hole's periodic images are removed by this study's own solution of Komsa and Pasquarello's model, with the layers' calculated optical permittivities. That leaves a lone hole at its nearest interface, with the thick layer on each side going on for ever, and with any layer of under 8.5 Å between them as it is. No layer has free carriers. The PAW files are Ga_d, O and Si_GW. VASP's warning from BRMIX comes once, as a charged cell's run starts from neutral atoms' densities, and is harmless there. Where mixing didn't settle, a run went on by direct minimisation, and any error from FEXCP is that first try's.", "known_errors": "Against measurements, this study's HSE06 values (r²SCAN's at metals) were off on average by 0.32 eV (28.4%) in 55 shifts of atoms at interfaces or defects (with the right sign in 50 of the 51 of 0.3 eV or more), 0.33 eV (12.1%) in 16 shifts between layers (with the right sign in 16 of the 16 of 0.3 eV or more) and 0.42 eV (42% of a typical shift of 1 eV) in 38 lines counted from another element's or from a metal's Fermi level. Our marks are 25% with nine right signs in ten for each of the first two groups, and 0.5 eV for the third. By those, the first misses. Without GeO₂'s values, whose miss led us to change Ge's PAW file, the first group was 0.29 eV (26.6%) off, and the first misses. 49 more measured values have no calculated one. A measured peak's assignment to a bonding is itself often inferred, and some were measured on another shell, as Ga's and Ge's 3d. Of the shifts in the first two groups, O's 12 were 0.50 eV (32.1%) off. As a test of the frozen core, HSE06's shifts between gas molecules were set against all-electron ΔSCF in PySCF: O 1s was, on average over 15 shifts, 0.02 eV (1%) off. In r²SCAN, a cell of twice the area moved six shifts in three clean stacks by up to 0.04 eV (4% of a shift of 1 eV), and a 4 × 4 mesh of k-points by up to 0.01. A shift between two layers includes this model's interface dipole. Its error can only be judged from the band offsets, which have the functional's own error too. In our DFT code's HSE06 its barrier for holes from β-Ga₂O₃ into amorphous SiO₂, as a mean over its interfaces, is 0.86 eV (86%) under the median of 3 laboratories' measurements, which span 0.8 eV.", "conventions": "A shift is positive where the binding energy is higher, and counts from a layer's mean line in the clean stack: O 1s from that of the β-Ga₂O₃. A mean line is that of the layer's regular inner atoms, with their mean initial state and the mean screening of up to three of them. A shift's initial-state part is that of the core's Kohn–Sham level in the ground state, and its final-state part is the rest, which comes from how the hole is screened. Each binding energy is calculated as a difference from the same line in a gas, and put on an absolute scale by the measured O 1s at 539.9 eV in H₂O (as given in Huang, J. Chem. Theory Comput., 20, 7990, 2024). A shift uses no measured value. The valence edge of β-Ga₂O₃ is its bulk's, at the layer's middle in the clean stack, in each functional's own bands, and a crystal's includes spin–orbit coupling. Its distance from this cell's last filled level is our DFT code's, with r²SCAN's for PBEsol. A measurement from the Fermi level is higher by that level's height over the edge. An IAO charge is an atom's charge in our DFT code's intrinsic atomic orbitals, in HSE06, without the hole. Atoms keep their numbers in the clean stack. A depth counts from the plane that divides two layers, which an interface's own atoms can lie on either side of. Interface 1 is β-Ga₂O₃(010) under amorphous SiO₂. Interface 2 is β-Ga₂O₃(010) over amorphous SiO₂.", "mean_lines": [{"line": "O 1s", "layer": "β-Ga₂O₃", "inner_atoms": 48, "of_which_a_hole_counts_in_the_mean": 3, "shift_eV": "the zero", "O 1s binding energy from the valence edge of β-Ga₂O₃, eV": {"HSE06": 527.87, "r²SCAN": 528.72, "PBEsol": 529.07}, "standard_deviation_of_their_initial_state_shifts_in_PBEsol_eV": 0.21, "slope_of_the_layer's_initial_state_shifts_along_z_in_PBEsol_eV_per_nm": -0.21, "part of the line that is screening by the other layers, in the continuum model, eV": 0.05}, {"line": "O 1s", "layer": "amorphous SiO₂", "inner_atoms": 43, "of_which_a_hole_counts_in_the_mean": 3, "shift_eV": {"HSE06": 1.02, "r²SCAN": 1.05, "PBEsol": 1.0}, "O 1s binding energy from the valence edge of β-Ga₂O₃, eV": {"HSE06": 528.89, "r²SCAN": 529.78, "PBEsol": 530.07}, "standard_deviation_of_their_initial_state_shifts_in_PBEsol_eV": 0.16, "slope_of_the_layer's_initial_state_shifts_along_z_in_PBEsol_eV_per_nm": -0.36, "part of the line that is screening by the other layers, in the continuum model, eV": -0.08}], "atoms_with_a_hole": [{"atom": "O118", "place": "2.3 Å into the β-Ga₂O₃ from interface 1", "bonds_angstrom": {"Ga49": 1.822, "Ga55": 2.035, "Ga44": 2.048, "Ga60": 2.183}, "iao_charge": -0.76, "O 1s shift, eV": {"HSE06": 0.1, "r²SCAN": 0.1, "PBEsol": 0.11}, "parts_of_PBEsol's_shift_eV": {"initial_state": 0.15, "final_state": -0.04}}, {"atom": "O122", "place": "2.2 Å into the β-Ga₂O₃ from interface 1", "bonds_angstrom": {"Ga47": 1.833, "Ga63": 1.87, "Ga55": 1.934}, "bond_angles_degrees": [116, 120, 124], "iao_charge": -0.77, "O 1s shift, eV": {"HSE06": 0.0, "r²SCAN": 0.0, "PBEsol": 0.0}, "parts_of_PBEsol's_shift_eV": {"initial_state": -0.17, "final_state": 0.17}}, {"atom": "O270", "place": "0.4 Å into the amorphous SiO₂ from interface 1", "bonds_angstrom": {"Si192": 1.673, "Ga61": 1.876, "Ga62": 1.992}, "bond_angles_degrees": [88, 126, 133], "iao_charge": -0.83, "O 1s shift, eV": {"HSE06": 0.93, "r²SCAN": 0.93, "PBEsol": 0.87}, "parts_of_PBEsol's_shift_eV": {"initial_state": 0.31, "final_state": 0.56}}, {"atom": "O273", "place": "1.6 Å into the amorphous SiO₂ from interface 1", "bonds_angstrom": {"Si188": 1.593, "Si161": 1.607}, "bond_angles_degrees": [156], "iao_charge": -0.91, "O 1s shift, eV": {"HSE06": 1.25, "r²SCAN": 1.28, "PBEsol": 1.21}, "parts_of_PBEsol's_shift_eV": {"initial_state": -0.15, "final_state": 1.36}}, {"atom": "O217", "place": "6.1 Å into the amorphous SiO₂ from interface 1", "bonds_angstrom": {"Si196": 1.6, "Si177": 1.604}, "bond_angles_degrees": [128], "iao_charge": -0.91, "O 1s shift, eV": {"HSE06": 1.19, "r²SCAN": 1.21, "PBEsol": 1.16}, "parts_of_PBEsol's_shift_eV": {"initial_state": -0.47, "final_state": 1.63}}, {"atom": "O259", "place": "6.2 Å into the amorphous SiO₂ from interface 1", "bonds_angstrom": {"Si196": 1.607, "Si167": 1.61}, "bond_angles_degrees": [127], "iao_charge": -0.92, "O 1s shift, eV": {"HSE06": 0.78, "r²SCAN": 0.81, "PBEsol": 0.76}, "parts_of_PBEsol's_shift_eV": {"initial_state": -0.78, "final_state": 1.54}}, {"atom": "O267", "place": "6.2 Å into the amorphous SiO₂ from interface 2", "bonds_angstrom": {"Si174": 1.614, "Si173": 1.619}, "bond_angles_degrees": [140], "iao_charge": -0.92, "O 1s shift, eV": {"HSE06": 1.03, "r²SCAN": 1.06, "PBEsol": 1.02}, "parts_of_PBEsol's_shift_eV": {"initial_state": -0.52, "final_state": 1.54}}, {"atom": "O138", "place": "1.1 Å into the amorphous SiO₂ from interface 2", "bonds_angstrom": {"Si194": 1.589, "Ga3": 1.761}, "bond_angles_degrees": [131], "iao_charge": -0.88, "O 1s shift, eV": {"HSE06": 0.07, "r²SCAN": 0.08, "PBEsol": 0.05}, "parts_of_PBEsol's_shift_eV": {"initial_state": -0.83, "final_state": 0.88}}, {"atom": "O255", "place": "0.8 Å into the β-Ga₂O₃ from interface 2", "bonds_angstrom": {"Si195": 1.645, "Ga3": 1.934, "Ga16": 1.992}, "bond_angles_degrees": [105, 122, 126], "iao_charge": -0.81, "O 1s shift, eV": {"HSE06": 1.43, "r²SCAN": 1.42, "PBEsol": 1.3}, "parts_of_PBEsol's_shift_eV": {"initial_state": 0.78, "final_state": 0.52}}, {"atom": "O149", "place": "0.8 Å into the β-Ga₂O₃ from interface 2", "bonds_angstrom": {"Ga7": 1.769, "Ga11": 1.79}, "bond_angles_degrees": [118], "iao_charge": -0.83, "O 1s shift, eV": {"HSE06": -1.24, "r²SCAN": -1.22, "PBEsol": -1.18}, "parts_of_PBEsol's_shift_eV": {"initial_state": -1.31, "final_state": 0.13}}, {"atom": "O140", "place": "1.0 Å into the β-Ga₂O₃ from interface 2", "bonds_angstrom": {"Si200": 1.593, "Ga12": 1.819}, "bond_angles_degrees": [157], "iao_charge": -0.89, "O 1s shift, eV": {"HSE06": -0.87, "r²SCAN": -0.83, "PBEsol": -0.83}, "parts_of_PBEsol's_shift_eV": {"initial_state": -1.45, "final_state": 0.62}}, {"atom": "O275", "place": "1.0 Å into the β-Ga₂O₃ from interface 2", "bonds_angstrom": {"Ga8": 1.795, "Ga10": 1.852, "Ga2": 1.939}, "bond_angles_degrees": [95, 104, 160], "iao_charge": -0.78, "O 1s shift, eV": {"HSE06": -0.63, "r²SCAN": -0.63, "PBEsol": -0.57}, "parts_of_PBEsol's_shift_eV": {"initial_state": -0.74, "final_state": 0.17}}, {"atom": "O66", "place": "5.3 Å into the β-Ga₂O₃ from interface 2", "bonds_angstrom": {"Ga33": 1.832, "Ga17": 1.844, "Ga30": 1.932}, "bond_angles_degrees": [113, 122, 124], "iao_charge": -0.76, "O 1s shift, eV": {"HSE06": 0.11, "r²SCAN": 0.1, "PBEsol": 0.08}, "parts_of_PBEsol's_shift_eV": {"initial_state": -0.05, "final_state": 0.13}}, {"atom": "O81", "place": "5.4 Å into the β-Ga₂O₃ from interface 2", "bonds_angstrom": {"Ga31": 1.871, "Ga23": 1.978, "Ga32": 2.004, "Ga38": 2.157}, "iao_charge": -0.74, "O 1s shift, eV": {"HSE06": 0.12, "r²SCAN": 0.12, "PBEsol": 0.13}, "parts_of_PBEsol's_shift_eV": {"initial_state": 0.26, "final_state": -0.13}}, {"atom": "O74", "place": "5.5 Å into the β-Ga₂O₃ from interface 2", "bonds_angstrom": {"Ga29": 1.844, "Ga23": 1.913, "Ga38": 1.927}, "bond_angles_degrees": [101, 123, 124], "iao_charge": -0.77, "O 1s shift, eV": {"HSE06": -0.24, "r²SCAN": -0.23, "PBEsol": -0.22}, "parts_of_PBEsol's_shift_eV": {"initial_state": -0.22, "final_state": 0.0}}], "agreement_of_the_functionals_on_those_shifts": {"margin": 0.1, "all methods": {"on_each_atom's_sign": {"agree": 11, "disagree": 0, "too_close_to_tell": 4}, "on_each_pair's_order": {"agree": 93, "disagree": 0, "too_close_to_tell": 12}}, "r²SCAN against HSE06": {"on_each_atom's_sign": {"agree": 11, "disagree": 0, "too_close_to_tell": 4}, "on_each_pair's_order": {"agree": 94, "disagree": 0, "too_close_to_tell": 11}, "mean_difference": 0.0113, "mean_absolute_difference_as_percent_of_the_mean_size": 2.1, "mean_absolute_difference_in_changes_between_atoms_as_percent_of_their_mean_size": 1.9}, "PBEsol against HSE06": {"on_each_atom's_sign": {"agree": 11, "disagree": 0, "too_close_to_tell": 4}, "on_each_pair's_order": {"agree": 93, "disagree": 0, "too_close_to_tell": 12}, "mean_difference": -0.00933, "mean_absolute_difference_as_percent_of_the_mean_size": 5.4, "mean_absolute_difference_in_changes_between_atoms_as_percent_of_their_mean_size": 5.7}}, "PBEsol's initial-state shifts of all the O atoms, with no hole": [{"layer": "β-Ga₂O₃", "bonded_to": "two Ga", "atoms": 2, "mean_eV": -1.42, "range_eV": [-1.53, -1.31]}, {"layer": "β-Ga₂O₃", "bonded_to": "three Ga", "atoms": 56, "mean_eV": -0.14, "range_eV": [-0.98, 0.58]}, {"layer": "β-Ga₂O₃", "bonded_to": "four Ga", "atoms": 22, "mean_eV": 0.22, "range_eV": [-0.09, 0.63]}, {"layer": "amorphous SiO₂", "bonded_to": "two Ga and one Si", "atoms": 15, "mean_eV": 0.48, "range_eV": [-0.33, 1.11]}, {"layer": "amorphous SiO₂", "bonded_to": "one Ga and one Si", "atoms": 17, "mean_eV": -1.04, "range_eV": [-2.02, -0.29]}, {"layer": "amorphous SiO₂", "bonded_to": "two Si and one Ga", "atoms": 1, "mean_eV": 1.31}, {"layer": "amorphous SiO₂", "bonded_to": "two Si", "atoms": 63, "mean_eV": -0.45, "range_eV": [-0.94, 0.73]}], "median minutes for one hole on 32 CPUs, with each functional starting from the last one's orbitals": {"PBEsol": 6.6, "r²SCAN": 6.5, "HSE06": 57.8}, "run_times": ["single points of the ground state in VASP, in PBEsol, then r²SCAN, then HSE06 (280 atoms): 6,318 s on 32 vCPUs (Intel Xeon).", "single points with a core hole in VASP, in PBEsol, then r²SCAN, then HSE06, 15 runs (280 atoms): 2,913 to 5,914 s each on 32 vCPUs (AMD EPYC, Intel Xeon)."]}